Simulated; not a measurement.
{"formula": "CaRh3Sn2", "space_group": "P6/mmm", "property": "optical response and colour of a metal", "method": {"name": "r²SCAN", "program": "dft", "known_error": "In our tests on 21 metals, its reflectance near 633 nm missed the measured one by 4 percentage points in the median, but by 19 to 28 in copper, TiN and AuAl₂, and in an earlier test by 38 in VN."}, "notes": ["The spectrum is that of independent particles, without local fields or spin–orbit coupling. The free electrons' damping isn't calculated, but taken as 0.1 eV. The transitions between bands are smeared by 0.1 eV, and their lifetimes, which would smooth peaks and dips, are left out.", "A reflectance is a flat surface's at normal incidence, and the colour is that of its mirror reflection in daylight. They and ε are means over polarisations. The film is free-standing and has that mean ε, and the sunlight is AM1.5G. The sphere is far smaller than the wavelength, and a value for a range is a mean over photon energy. The dip is the lowest clear local minimum from 390 to 750 nm, and its place is only rough.", "The lowest plasmon is taken as the first energy at which ε₁ rises through zero with an ε₂ under 2, or under 5 if that zero is sharp. The strongest peak of energy loss can lie far higher. Over 8 eV ε₁ often grazes zero, so the plasmon can be many eV wide, and another zero could have counted. Its energy hasn't been tested against measurement."], "structure": {"cell": {"a": 5.829, "c": 4.025}, "sites": [["Ca", "1a", 0, 0, 0], ["Rh", "3g", 0.5, 0, 0.5], ["Sn", "2c", "1/3", "2/3", 0]], "relaxed_in": "r²SCAN", "starting_structure": "a calculated one from the Open Quantum Materials Database"}, "values": {"unscreened_plasma_energy_of_free_electrons_eV": 4.91, "least_unscreened_plasma_energy_over_polarisations_eV": 2.74, "polarisation_of_plasmon_and_onset": "along c", "lowest_plasmon_eV": 14.16, "interband_onset_eV": null, "reflectance_percent": {"450 nm": 44, "550 nm": 58, "633 nm": 67, "650 nm": 68}, "permittivity_at_633_nm": {"ε1": -9.9, "ε2": 14}, "dip_in_reflectance": {"wavelength_nm": 390, "reflectance_percent": 35}, "interband_ε2": {"0.5 eV": 32, "0.75 eV": 15, "1 eV": 19, "1.25 eV": 28, "1.5 eV": 23, "2 eV": 12, "3 eV": 7.0, "5 eV": 6.2}, "plasmonic_quality_−ε1/ε2_at_633_nm": 0.72, "colour_CIELAB": {"L*": 81, "a*": 1, "b*": 13, "C*": 13}, "sunlight_absorbed_by_an_opaque_piece_percent": 39, "daylight_through_a_10_nm_film_percent": 37, "width_of_hyperbolic_range_eV": 0.0, "absorption_of_a_small_sphere_in_water_um2_per_um3": {"400 to 700 nm": 25, "700 to 1350 nm": 3.9}, "mean_interband_ε2_from_800_to_2500_nm": 22}, "ground_state": {"method": "r²SCAN", "program": "dft", "energy_above_hull_meV_per_atom": 30, "magnetic_order": "none"}, "notes_on_the_results": {"notes": ["The free electrons' plasma energy is 4.91 eV (2.7 across c and 7.6 along c). The plasmon is given for light polarised along c, where the crystal conducts best. That polarisation's ε₁ first rises through zero at 4.22 eV, but with an ε₂ of 5.6 that is too damped to count as a plasmon. The lowest zero that is sharp, or has little loss, is the plasmon at 14.16 eV.", "Up to 8 eV, the mean ε₂ of the transitions between bands has local peaks of 28 at 1.2 eV and 7.2 at 4.6 eV. For light polarised along c, the ε₂ of the transitions between bands is already over 1 at 0.3 eV, the lowest energy that is looked at, so no onset is given. A clear window, in which it stays under 1 just above the plasmon, is looked for only where the plasmon lies under 5 eV.", "At 633 nm, by axis, ε is −6.4 + 16i across c and −17 + 8.2i along c. Depending on the polarisation, it reflects 59% across c and 82% along c, a contrast of 23 points.", "Between 0.5 and 5 eV, a small sphere of it in water absorbs with its most prominent peak at 3.88 eV, where its cross-section for each volume is 55 μm² per μm³ and ε is −2.1 + 4.7i for the polarisation that absorbs most. The sphere's plasmon needs ε₁ near −3.5 and a small ε₂.", "From 4.49 eV to 6.58 eV, ε₁ is negative for one polarisation and positive for another, and that is the widest of several such stretches. But to count as hyperbolic it has to be larger in size than ε₂ in both, and no such range is 0.05 eV wide. Within that stretch it comes nearest at 5.42 eV, where ε is 2.0 + 5.2i across c and −2.0 + 5.3i along c.", "The remaining notes are on the crystal's structure and ground state.", "The crystal lies 30 meV per atom above another structure of this formula, one from Alexandria in space group P6mm."]}, "run_times": {"this_property": ["r²SCAN single point with independent-particle optics (6 atoms, 704 k-points, 101 bands, k·p interpolation between the k-points): 64 s on 4 vCPUs (AMD EPYC)."]}}